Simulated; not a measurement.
{"material": "amorphous SiO₂/largely crystalline HfO₂ with an oxide layer of 50% Ho and 50% Lu", "family": "dipole layers between amorphous silica and largely crystalline hafnia", "design": {"dopant": "Lu", "codopant": "Ho", "share": 50}, "added_cations_1e14_per_cm2": {"Ho": 3.63, "Lu": 3.63}, "method": "Learned potentials made this structure. NEP89 quenched the two films, and PET-MAD relaxed them, and then, with every mass set to 25 u, melted the middle of the stack at 5000 K, held it at 3200 K for 4.5 ps, cooled it to 1400 K in 9 ps and then to 100 K, and relaxed it. r²SCAN in our DFT code at 500 eV (PAW, Γ point, dipole correction) then relaxed it for up to 12 steps, towards 0.12 eV/Å. Atoms tagged 0 stayed where the potentials put them, and those tagged 2 moved as one body. The undoped stacks' and crystalline oxides' values were calculated beforehand in our DFT code, with the same PAW files. A threshold shift is the vacuum step of a blank, which is the same stack with a layer of HfO₂, less this stack's. The learned potential is poor for open 4f shells, so it melted Y in place of Ho, and only the DFT relaxation tells the two apart. There Ho is trivalent, with its 4f electrons held in the core, so their levels are left out of the gap.", "check_against_measurements": "This method missed its check: for six elements, differences between mean shifts were 0.32 V off, where 0.25 was allowed and predicting no change gives 0.44. That supports a large change's direction, and not its size. The other quantities are unchecked. No measured shift was compared for Ho. No measured shift was compared for Lu.", "limits": "There is no silicon channel, gate metal or fixed charge, and the layer was put at the interface by hand. The potentials have no explicit long-range electrostatics. PET-MAD's energies favour large dipoles more than r²SCAN's do, so it probably exaggerates differences between layers. The slab's free faces can set its gap. The melt's height is fixed by an assumed volume for each oxide, which the added thickness mostly repeats.", "note": "This is one small glass. Its step scatters from glass to glass by 0.6 to 1.2 V, depending on the layer, so only the mean of many is a prediction. A state's shares are as our DFT code divides it among the atoms, and another division would give other shares.", "caution": "Some of these results are doubtful; see the notes after them.", "zero_of_the_shifts": "The blank only adds HfO₂ to HfO₂, which should shift nothing, yet its vacuum step lies 0.26 ± 0.05 V from that of the stack with no layer, for an unknown cause. So the zero of these shifts is unsure by about that much, and those from the blank were mostly more negative than the measured ones. This layer's mean shift is negative from the blank and positive from the stack with no layer, so the calculation doesn't show which way it moves a threshold.", "threshold_shift_of_all_cells_V": {"mean": -0.219, "standard_error": 0.072, "cells": 128, "mean_from_the_stack_with_no_layer": 0.046}, "r2SCAN": {"vacuum_step_hafnia_less_silica_eV": -0.469, "slab_gap_eV": 4.496, "highest_filled_state_shares": {"Si": 0.01, "O": 0.91, "Hf": 0.01, "Lu": 0.05, "Ho": 0.02}, "lowest_empty_state_shares": {"Si": 0.04, "O": 0.47, "Hf": 0.47, "Lu": 0.01, "Ho": 0.0}, "threshold_shift_V": -0.936, "largest_force_left_eV_per_angstrom": 0.067, "dopants": {"Ho": {"effective_coordination_number": 5.46, "oxygen_bond_angstrom": 2.264, "share_of_its_oxygens_on_Si": 0.25, "share_of_its_oxygens_on_Hf": 0.7}, "Lu": {"effective_coordination_number": 5.35, "oxygen_bond_angstrom": 2.211, "share_of_its_oxygens_on_Si": 0.58, "share_of_its_oxygens_on_Hf": 0.37}}, "Si_O_Si_bridges": 42, "oxygens_on_one_Si": 12, "O_O_bonds": 0}, "structure_from_the_learned_potentials": {"cell_angstrom": [10.5, 10.5, 29.0], "elements": "Si O Si O O Si Si O Si O O O O Si O Si O O O O Si O Si O O Si Si Si O O O O Si O O Si O O O Si O O O Si O Si O O O O O O O Si Si O O O O O O O Si Si Si O Si O O Si O O O Hf O O O Hf Hf O Hf O O O O O O O O O O Hf O O O Hf O O O Hf O O O O O Hf O O O Hf O Hf O Hf Hf O Hf O O O O O Hf Hf O Hf Hf O O O Hf O Hf Hf O O Hf O O O Hf O Hf Hf O Lu Ho Ho Lu O Lu Ho O Ho O O O O O O Lu O O O", "tags": "00001100011011111111101000011110101011010100110101001100111000000000110012211121221212212221111111212211222122122122121112221111221221122122211111111111111111111111", "positions_angstrom": [[4.75, 7.036, 8.604], [2.42, 5.132, 5.858], [0.911, 1.338, 6.123], [9.968, 1.146, 5.354], [10.181, 9.54, 12.051], [7.324, 5.641, 9.306], [4.015, 5.354, 6.236], [6.361, 6.863, 8.814], [9.177, 10.267, 5.787], [10.302, 7.669, 9.87], [5.405, 0.594, 12.044], [8.077, 5.046, 7.957], [2.972, 6.559, 12.29], [4.091, 10.437, 12.744], [6.47, 4.622, 10.241], [9.914, 6.278, 10.728], [2.658, 4.52, 10.47], [5.71, 6.639, 14.79], [4.447, 0.19, 9.224], [2.01, 8.98, 9.442], [1.618, 4.872, 9.294], [4.184, 5.686, 7.845], [3.619, 9.403, 9.846], [8.884, 2.545, 8.069], [4.571, 6.675, 5.448], [6.017, 2.934, 6.211], [1.333, 4.062, 6.452], [6.74, 1.3, 11.525], [10.417, 6.65, 12.195], [7.039, 5.209, 12.977], [3.312, 9.657, 11.455], [9.097, 10.41, 7.427], [2.323, 4.396, 14.74], [2.568, 8.235, 5.467], [2.339, 4.131, 13.111], [8.727, 3.839, 7.096], [10.48, 1.664, 12.27], [6.764, 1.336, 9.878], [7.56, 3.459, 6.006], [6.953, 5.61, 14.602], [10.188, 4.301, 6.458], [6.754, 2.809, 12.071], [1.618, 2.688, 5.617], [0.97, 7.788, 8.82], [1.841, 6.419, 8.816], [9.681, 0.51, 11.522], [4.386, 8.223, 7.544], [8.072, 0.502, 11.958], [6.209, 0.022, 7.463], [9.732, 0.712, 9.866], [0.701, 8.116, 7.285], [10.209, 9.089, 5.267], [0.125, 4.983, 9.978], [3.145, 4.98, 11.962], [6.171, 10.5, 5.833], [0.667, 1.459, 7.723], [8.354, 6.198, 10.416], [4.685, 4.525, 12.11], [4.274, 7.87, 9.92], [5.818, 1.536, 5.372], [7.659, 10.104, 5.257], [1.819, 3.884, 7.973], [4.148, 8.184, 5.921], [5.887, 1.155, 8.573], [1.2, 8.951, 5.981], [4.926, 4.071, 5.818], [9.696, 1.158, 8.313], [5.078, 9.391, 5.332], [2.185, 5.952, 15.16], [6.265, 4.333, 11.856], [1.77, 10.483, 5.993], [5.759, 2.565, 7.782], [1.385, 7.701, 20.031], [4.27, 2.5, 23.319], [0.269, 9.503, 21.73], [3.987, 5.743, 18.044], [0.903, 3.731, 15.196], [2.483, 0.949, 18.143], [6.936, 7.75, 22.216], [3.924, 2.644, 17.876], [4.272, 5.998, 23.318], [3.126, 0.75, 23.74], [9.371, 0.738, 19.939], [5.569, 7.748, 23.688], [9.442, 7.718, 19.376], [0.272, 6.002, 21.73], [5.52, 9.502, 21.732], [1.319, 5.763, 17.956], [0.317, 4.25, 23.685], [8.046, 2.5, 21.927], [8.048, 6.0, 21.925], [2.709, 4.247, 18.536], [0.007, 10.404, 14.815], [1.498, 9.529, 18.001], [1.408, 4.277, 20.114], [5.386, 6.053, 19.558], [6.66, 4.197, 20.047], [1.4, 0.779, 19.98], [8.376, 4.25, 23.738], [0.014, 6.023, 19.558], [5.517, 2.501, 21.732], [3.128, 7.751, 23.74], [3.013, 0.922, 13.348], [3.467, 8.522, 16.218], [0.266, 2.499, 21.727], [9.521, 2.499, 23.315], [3.125, 4.25, 23.743], [1.854, 8.551, 13.95], [5.567, 4.249, 23.688], [9.524, 9.499, 23.318], [6.678, 0.809, 20.046], [9.521, 5.999, 23.315], [0.32, 0.751, 23.687], [5.29, 2.931, 16.183], [1.685, 4.25, 22.214], [2.798, 9.501, 21.928], [7.921, 4.279, 18.411], [5.52, 5.999, 21.731], [3.631, 3.71, 15.378], [6.662, 7.766, 20.123], [9.034, 2.487, 18.081], [8.378, 0.752, 23.742], [4.272, 9.5, 23.317], [6.935, 0.75, 22.217], [6.764, 5.978, 18.115], [0.054, 9.452, 19.533], [5.503, 9.422, 19.648], [6.503, 9.656, 17.903], [2.795, 2.501, 21.929], [2.799, 5.999, 21.928], [5.238, 2.461, 19.601], [5.568, 0.752, 23.689], [1.684, 0.749, 22.213], [1.453, 9.403, 15.751], [6.673, 4.231, 15.505], [8.047, 9.5, 21.934], [1.686, 7.75, 22.214], [4.184, 0.559, 19.288], [8.378, 7.747, 23.742], [0.319, 7.751, 23.686], [6.934, 4.25, 22.214], [9.353, 4.299, 19.872], [8.014, 0.759, 18.44], [10.466, 2.512, 19.65], [1.357, 2.631, 18.158], [1.428, 8.256, 11.953], [8.195, 7.803, 17.431], [9.246, 8.664, 14.196], [5.619, 9.604, 15.699], [4.663, 9.294, 13.758], [3.723, 7.33, 14.315], [2.698, 7.539, 18.082], [5.634, 1.164, 15.594], [1.137, 1.681, 14.055], [2.264, 0.727, 16.169], [8.445, 6.226, 15.009], [9.225, 9.792, 17.917], [10.451, 7.886, 15.992], [4.255, 7.896, 19.473], [9.291, 5.642, 17.69], [10.482, 5.715, 15.918], [6.5, 2.63, 17.965], [7.604, 8.943, 15.486], [4.136, 4.143, 19.97]]}, "structure_after_r2SCAN": {"cell_angstrom": [10.5, 10.5, 29.0], "elements": "Si O Si O O Si Si O Si O O O O Si O Si O O O O Si O Si O O Si Si Si O O O O Si O O Si O O O Si O O O Si O Si O O O O O O O Si Si O O O O O O O Si Si Si O Si O O Si O O O Hf O O O Hf Hf O Hf O O O O O O O O O O Hf O O O Hf O O O Hf O O O O O Hf O O O Hf O Hf O Hf Hf O Hf O O O O O Hf Hf O Hf Hf O O O Hf O Hf Hf O O Hf O O O Hf O Hf Hf O Lu Ho Ho Lu O Lu Ho O Ho O O O O O O Lu O O O", "tags": "00001100011011111111101000011110101011010100110101001100111000000000110012211121221212212221111111212211222122122122121112221111221221122122211111111111111111111111", "positions_angstrom": [[4.75, 7.036, 8.604], [2.42, 5.132, 5.858], [0.911, 1.338, 6.123], [9.968, 1.146, 5.354], [10.196, 9.538, 11.929], [7.323, 5.635, 9.29], [4.015, 5.354, 6.236], [6.361, 6.863, 8.814], [9.177, 10.267, 5.787], [10.328, 7.639, 9.888], [5.414, 0.602, 11.928], [8.077, 5.046, 7.957], [2.969, 6.538, 12.096], [4.083, 10.479, 12.614], [6.462, 4.598, 10.187], [9.912, 6.262, 10.763], [2.781, 4.48, 10.33], [5.713, 6.675, 14.645], [4.441, 0.231, 9.167], [2.016, 8.986, 9.375], [1.638, 4.872, 9.28], [4.184, 5.686, 7.845], [3.622, 9.435, 9.773], [8.884, 2.545, 8.069], [4.571, 6.675, 5.448], [6.017, 2.934, 6.211], [1.333, 4.062, 6.452], [6.768, 1.301, 11.483], [10.346, 6.71, 12.233], [7.071, 5.246, 12.85], [3.271, 9.719, 11.349], [9.097, 10.41, 7.427], [2.314, 4.392, 14.522], [2.568, 8.235, 5.467], [2.293, 4.113, 12.904], [8.727, 3.839, 7.096], [10.489, 1.69, 12.189], [6.808, 1.335, 9.841], [7.56, 3.459, 6.006], [6.949, 5.643, 14.466], [10.188, 4.301, 6.458], [6.778, 2.807, 12.044], [1.618, 2.688, 5.617], [0.97, 7.788, 8.82], [1.837, 6.419, 8.798], [9.693, 0.521, 11.481], [4.386, 8.223, 7.544], [8.091, 0.501, 11.931], [6.209, 0.022, 7.463], [9.731, 0.701, 9.839], [0.701, 8.116, 7.285], [10.209, 9.089, 5.267], [0.19, 4.982, 10.056], [3.181, 4.956, 11.831], [6.171, 10.5, 5.833], [0.667, 1.459, 7.723], [8.368, 6.177, 10.386], [4.707, 4.508, 12.092], [4.28, 7.903, 9.897], [5.818, 1.536, 5.372], [7.659, 10.104, 5.257], [1.819, 3.884, 7.973], [4.148, 8.184, 5.921], [5.887, 1.155, 8.573], [1.2, 8.951, 5.981], [4.926, 4.071, 5.818], [9.696, 1.158, 8.313], [5.078, 9.391, 5.332], [2.19, 5.952, 14.916], [6.28, 4.319, 11.797], [1.77, 10.483, 5.993], [5.759, 2.565, 7.782], [1.337, 7.651, 19.658], [4.21, 2.458, 22.94], [0.21, 9.462, 21.351], [3.956, 5.709, 17.693], [0.908, 3.725, 15.003], [2.47, 0.908, 17.848], [6.876, 7.708, 21.837], [3.908, 2.588, 17.533], [4.212, 5.957, 22.939], [3.067, 0.709, 23.362], [9.33, 0.708, 19.571], [5.509, 7.707, 23.309], [9.395, 7.68, 19.019], [0.212, 5.96, 21.351], [5.46, 9.461, 21.353], [1.286, 5.725, 17.601], [0.257, 4.208, 23.306], [7.986, 2.458, 21.548], [7.988, 5.959, 21.546], [2.681, 4.205, 18.175], [0.003, 10.39, 14.584], [1.486, 9.495, 17.693], [1.356, 4.247, 19.737], [5.357, 6.027, 19.183], [6.611, 4.157, 19.66], [1.356, 0.742, 19.631], [8.316, 4.208, 23.359], [-0.037, 5.978, 19.199], [5.457, 2.46, 21.353], [3.068, 7.709, 23.361], [3.044, 1.011, 13.194], [3.481, 8.521, 15.983], [0.207, 2.457, 21.348], [9.462, 2.457, 22.936], [3.066, 4.209, 23.364], [1.889, 8.563, 13.743], [5.508, 4.207, 23.309], [9.464, 9.457, 22.94], [6.646, 0.762, 19.676], [9.461, 5.957, 22.936], [0.26, 0.709, 23.308], [5.291, 2.873, 15.882], [1.625, 4.209, 21.835], [2.738, 9.459, 21.549], [7.876, 4.244, 18.031], [5.46, 5.958, 21.352], [3.628, 3.712, 15.132], [6.622, 7.731, 19.75], [9.007, 2.45, 17.696], [8.318, 0.71, 23.364], [4.212, 9.459, 22.938], [6.875, 0.708, 21.838], [6.749, 5.969, 17.764], [0.002, 9.406, 19.175], [5.467, 9.372, 19.286], [6.493, 9.604, 17.552], [2.735, 2.459, 21.55], [2.739, 5.957, 21.549], [5.209, 2.423, 19.248], [5.508, 0.71, 23.31], [1.624, 0.708, 21.834], [1.434, 9.393, 15.518], [6.692, 4.248, 15.337], [7.987, 9.459, 21.555], [1.627, 7.708, 21.835], [4.162, 0.516, 18.957], [8.318, 7.706, 23.363], [0.259, 7.71, 23.307], [6.874, 4.208, 21.835], [9.293, 4.251, 19.508], [7.995, 0.72, 18.073], [10.42, 2.486, 19.273], [1.339, 2.585, 17.817], [1.454, 8.271, 11.791], [8.197, 7.748, 17.069], [9.298, 8.63, 13.939], [5.663, 9.567, 15.448], [4.634, 9.272, 13.546], [3.734, 7.326, 14.125], [2.66, 7.485, 17.758], [5.653, 1.137, 15.241], [1.168, 1.681, 13.947], [2.238, 0.722, 15.876], [8.412, 6.288, 14.868], [9.203, 9.748, 17.558], [10.456, 7.866, 15.726], [4.21, 7.857, 19.116], [9.264, 5.616, 17.374], [10.48, 5.706, 15.64], [6.476, 2.571, 17.617], [7.636, 8.954, 15.156], [4.082, 4.094, 19.613]]}, "notes_on_the_results": {"known_limit": "Where our DFT code holds a lanthanide's 4f shell in the core, it uses pslibrary's PAW files with an added f projector. That projector was set by agreement with VASP, so a repeat in VASP isn't wholly independent. "}, "run_times": ["melt and quench of 2 cells with the learned potential PET-MAD, 64 runs (164 atoms): 3,390 to 8,119 s each on 4 vCPUs (AMD EPYC).", "r²SCAN relaxation in our DFT code, 128 runs (164 atoms): 139 to 1,400 s each on 16 vCPUs (AMD EPYC, Intel Xeon).", "HSE06 single point in our DFT code, 4 runs (164 atoms): 642 to 1,086 s each on 16 vCPUs (AMD EPYC, Intel Xeon)."]}